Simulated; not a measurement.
{"formula": "Pt4B", "space_group": "R-3m", "property": "surface energy and work function", "of": {"face": "(1 0 -1 1)", "termination": "2 Pt, with B at 1.13 Å beneath it as cut"}, "method": {"name": "r²SCAN on a slab", "program": "dft", "known_error": "In our r²SCAN tests, work functions were 0.2 eV too low on average and up to 0.7 (37 faces of 16 crystals), and five elements' mean surface energies within 21% of measurement; compounds' are untested."}, "notes": ["The surface stress is rough: in our test on one face of a metal, it went from 0.8 to 1.9 N/m with the mesh and the thickness.", "The cut breaks 39.1 Pt–Pt (2.77 to 2.94 Å) and 6.5 Pt–B (2.16 Å) bonds per nm², for the two new faces together.", "The slab is bare and stoichiometric. A learned potential (PET-OMat) chose its cut and starting positions, from which r²SCAN relaxed it. A reconstruction may have been missed, and no other thickness was tried.", "The values leave out spin–orbit coupling."], "values": {"surface_energy_J_per_m2": 1.77, "work_function_eV": 5.41, "tensile_surface_stress_averaged_over_directions_N_per_m": 1.6, "outer_atoms_move_out_from_slab_middle_A": {"Pt": -0.25}}, "structure": {"cell": {"a": 5.558, "c": 15.843}, "sites": [["Pt", "6c", 0, 0, 0.0873], ["Pt", "18h", 0.1663, 0.8337, 0.2427], ["B", "6c", 0, 0, 0.3344]], "relaxed_in": "r²SCAN", "starting_structure": "a guess, made by putting other elements into another crystal's structure, and relaxing or resizing it with learned potentials", "slab": {"atoms": 30, "thickness_A": 13.8, "surface_cell": {"a": 5.56, "b": 6.18, "gamma": 116.7}}}, "ground_state": {"method": "r²SCAN", "program": "dft", "energy_above_hull_meV_per_atom": 25, "magnetic_order": "none"}, "notes_on_the_results": {"notes": ["The remaining notes are on the crystal's structure and ground state.", "Another structure of this formula, one from our own calculations in space group Pmma, lies 8 meV per atom below the crystal."]}, "run_times": {"this_property": ["The learned potential PET-OMat, first guess at the structure, which DFT may not use (10 atoms): 8 s on 4 vCPUs (Intel Xeon).", "The learned potential PET-OMat, screening and relaxations of candidate slabs, 3 runs (at most 112 atoms): from 52 s (1 face) to 3.5 min (13 faces) on 16 vCPUs (AMD EPYC), summing to 6.4 min.", "r²SCAN relaxation in a fixed cell, 3 runs (30 atoms, cell with vacuum, 5 steps): from 20 s (49 k-points) to 31 s (42 k-points) on 16 vCPUs (AMD EPYC), summing to 82 s.", "r²SCAN single point, 6 runs: from 18 s (30 atoms, 100 k-points, cell with vacuum) to 41 s (30 atoms, 90 k-points, cell with vacuum) on 16 vCPUs (AMD EPYC), summing to 3.2 min.", "Together these used 2.9 vCPU-hours.", "These runs were for 3 cuts of its faces together."]}}